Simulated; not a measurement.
{"formula": "CaLa2Cu", "space_group": "P4mm", "property": "relaxed structure and formation energy", "method": {"name": "r²SCAN", "program": "dft", "known_error": "On alloys and other crystals with few anions or none in our tests, it missed measured formation enthalpies by 0.05 eV per atom and volumes by 1.5% on average. Its competing phases and elements may have used any of our builds. Put on one zero, their energies agreed within 0.13 meV per atom in nine of ten, but about one magnetic run in fifty ended in another state."}, "notes": ["A learned potential took the relaxation's first steps, and DFT finished it. No distortion of lower symmetry was looked for, except any that an order of spins or orbitals brings, so the crystal may be unstable against one.", "The hull is built from a list of measured and predicted phases of these elements, in the same method. Most of those were relaxed by a learned potential and then loosely by DFT, which in a few left the potential's cell as it was.", "In our tests the cohesive energies of 22 transition metals missed by 0.4 eV per atom on average, and a compound carries its elements' errors in proportion.", "The states at the Fermi level are averaged over about 0.1 eV.", "A label such as La1 counts that element's sites, in the structure's order.", "The formation energy is relative to fcc Ca, double hcp La and fcc Cu.", "Our list of phases has no other structure of this formula, so none was compared."], "caution": "Some of these results are doubtful; see the notes after them.", "values": {"formation_energy_eV_per_atom": -0.009, "energy_above_hull_meV_per_atom": 77, "cohesive_energy_eV_per_atom": 3.47, "band_gap_eV": 0.0, "states_at_fermi_level_per_eV_per_atom": 1.04, "unenhanced_sommerfeld_coefficient_mJ_per_K2_per_mol_of_atoms": 2.46, "density_g_per_cm3": 5.1, "volume_Å3_per_atom": 31.03, "magnetic_order": "ferromagnetic", "kind_of_order_is_decided_in_this_method": false, "net_moment_μB_per_formula_unit": 0.6, "dimensions_of_bonding": 3, "is_polar": true, "nearest_neighbours_Å": {"La–Cu": 3.09, "Ca–Cu": 3.15, "La–La": 3.65}, "neighbours": {"Ca": "4 Cu at 3.15 Å, 5 La (1 at 3.51 and 4 at 4.07 Å) and 4 Ca at 3.65 Å", "La1": "4 Cu at 3.09 Å, 1 Ca at 3.51 Å and 8 La (4 at 3.65 and 4 at 3.71 Å)", "La2": "8 La (4 at 3.65 and 4 at 3.71 Å) and 4 Ca at 4.07 Å", "Cu": "4 La at 3.09 Å and 4 Ca at 3.15 Å"}, "shortest_distances_of_other_pairs_Å": {"Cu–Cu": 3.65}, "lowest_mixture_of_other_formulas": [{"formula": "La2Cu", "space_group": "Pnma", "share_of_atoms": 0.75, "formation_energy_eV_per_atom": -0.115, "structure_is_by_analogy": true}, {"formula": "Ca", "share_of_atoms": 0.25}], "energy_above_that_mixture_meV_per_atom": 77}, "structure": {"cell": {"a": 3.649, "c": 9.323}, "sites": [["Ca", "1a", 0, 0, 0], ["La", "1a", 0, 0, 0.376], ["La", "1b", 0.5, 0.5, 0.6617], ["Cu", "1b", 0.5, 0.5, 0.1936]], "relaxed_in": "r²SCAN", "before_relaxation": {"source": "a calculated one from the Alexandria database", "space_group": "P4mm", "cell": {"a": 3.652, "c": 9.261}, "sites": [["Ca", "1a", 0, 0, 0], ["La", "1a", 0, 0, 0.381], ["La", "1b", 0.5, 0.5, 0.6724], ["Cu", "1b", 0.5, 0.5, 0.1942]]}}, "notes_on_the_results": {"notes": ["The magnetic order is undecided, since the lowest states are too close to rank with confidence. DFT often gives a metal weak moments that the real one lacks, so this one's may not be real."]}, "run_times": {"relaxation_and_ground_state": ["The learned potential PET-MAD, first guess at the structure, which DFT may not use (4 atoms): 13 s on 4 vCPUs (AMD EPYC).", "r²SCAN single point, 10 runs: from 11 s (4 atoms, 384 k-points, light settings) to 2.1 min (8 atoms, 192 k-points, spin-polarised, light settings) on 4 vCPUs, summing to 9.0 min.", "r²SCAN single point, 2 runs (spin-polarised): 84 s (8 atoms, 900 k-points) and 2.4 min (16 atoms, 128 k-points, light settings) on 16 vCPUs (Intel Xeon).", "r²SCAN relaxation (4 atoms, 324 k-points, spin-polarised, 6 steps): 66 s on 4 vCPUs (Intel Xeon).", "r²SCAN relaxation, 2 runs (4 atoms, spin-polarised): 66 s (1,800 k-points, 4 steps) and 1.9 min (1,620 k-points, 5 steps) on 16 vCPUs (Intel Xeon).", "r²SCAN single point with band energies (4 atoms, 1,800 k-points, bands at 178 k-points, spin-polarised): 52 s on 16 vCPUs (Intel Xeon).", "Together these used 2.7 vCPU-hours."]}}